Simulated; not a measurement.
{"formula": "YbFe2O4", "space_group": "R-3m", "property": "a calculation that gave no result", "of": "relaxed structure and ground state", "method": {"name": "HSEsol", "program": "dft", "in_general": "The crystal is relaxed with density functional theory in a plane-wave PAW code, using HSEsol, a hybrid of PBEsol with a quarter of exact exchange at short range, with spin. DFT starts from a learned potential's guess (PET-MAD or PET-OMat) where that lies near the starting structure, and from the starting structure too where the guess goes far. A few collinear magnetic orders are tried wherever a moment survives, and the relaxation keeps the starting symmetry unless such an order lowers it. All this is at 0 K, for perfectly ordered crystals, without zero-point energy, spin–orbit coupling, a Hubbard U or long-range dispersion forces. Here r²SCAN relaxes each crystal first and searches its magnetic orders. HSEsol then relaxes it again on a coarser k-mesh, and its energy is corrected to the usual mesh by the change that r²SCAN shows between the two. In HSE06, where we tested it, that leaves an error of about 2 meV per atom in an insulator, and up to 20 in a metal. Where both functionals give a crystal no moments and a gap of over 0.15 eV, and r²SCAN shows that the coarser mesh displaces its structure, that is corrected in the same way."}, "notes": ["Its times may leave out other runs that it had begun."], "structure": {"relaxed_in": null, "starting_structure": "a measured one from the Crystallography Open Database", "before_relaxation": {"space_group": "R-3m", "cell": {"a": 3.455, "c": 25.054}, "sites": [["Yb", "3a", 0, 0, 0], ["Fe", "6c", 0, 0, 0.215], ["O", "6c", 0, 0, 0.1292], ["O", "6c", 0, 0, 0.2925]]}}, "notes_on_the_results": {"notes": ["The electrons did not reach self-consistency."]}, "run_times": {"this_calculation": ["r²SCAN single point, 15 runs: from 5 s (7 atoms, 338 k-points, light settings) to 7.0 min (14 atoms, 169 k-points, spin-polarised, light settings) on 4 vCPUs, summing to 23 min.", "r²SCAN single point, 7 runs (14 atoms, 196 k-points, spin-polarised, light settings): 38 s to 9.9 min each on 16 vCPUs, summing to 18 min.", "r²SCAN single point, 3 runs (14 atoms, 588 k-points, spin-polarised): 4.4 to 20 min each on 32 vCPUs, summing to 36 min.", "r²SCAN relaxation, 4 runs (spin-polarised): from 42 s (7 atoms, 578 k-points, 7 steps) to 22 min (14 atoms, 240 k-points, 8 steps) on 16 vCPUs (AMD EPYC), summing to 59 min.", "r²SCAN relaxation (14 atoms, 588 k-points, spin-polarised, 9 steps): 15 min on 32 vCPUs (AMD EPYC).", "r²SCAN relaxation, with its SCF unconverged, 4 runs (14 atoms, spin-polarised): from 92 s (240 k-points) to 2.5 min (588 k-points) on 16 vCPUs (AMD EPYC), summing to 7.4 min.", "r²SCAN+U single point, 14 runs: from 10 s (7 atoms, 338 k-points, light settings) to 10 min (14 atoms, 36 k-points, spin-polarised, light settings) on 4 vCPUs, summing to 40 min.", "r²SCAN+U single point, 7 runs (14 atoms, spin-polarised, light settings): from 55 s to 8.7 min (both of those: 196 k-points) on 16 vCPUs, summing to 28 min.", "r²SCAN+U single point (14 atoms, 588 k-points, spin-polarised): 12 min on 32 vCPUs (Intel Xeon).", "r²SCAN+U search for the lowest filling of the orbitals, 2 runs (spin-polarised, light settings): 60 s (7 atoms, 49 k-points) and 3.3 min (14 atoms, 18 k-points) on 4 vCPUs.", "r²SCAN+U single point, with its SCF unconverged (14 atoms, 588 k-points, spin-polarised): 7.1 min on 16 vCPUs (AMD EPYC).", "HSEsol single point, 4 runs (spin-polarised): from 3.1 min (7 atoms, 200 k-points) to 44 min (14 atoms, 100 k-points) on 16 vCPUs (AMD EPYC), summing to 79 min.", "PBEsol+U single point, 4 runs (spin-polarised): from 28 s (7 atoms, 49 k-points) to 2.9 min (14 atoms, 25 k-points) on 4 vCPUs (Intel Xeon), summing to 6.1 min.", "PBEsol+U search for the lowest filling of the orbitals, 2 runs (spin-polarised, light settings): 3.3 min (7 atoms, 49 k-points) and 4.5 min (14 atoms, 25 k-points) on 4 vCPUs (Intel Xeon).", "HSEsol relaxation, with its SCF unconverged, 2 runs (14 atoms, 100 k-points, spin-polarised): 57 s to 2.2 min each on 16 vCPUs (AMD EPYC).", "Together these used 93 vCPU-hours."]}}